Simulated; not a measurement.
{"formula": "BiSc(BO3)2", "space_group": "R-3", "property": "point defect", "of": {"defect": "Ni on Sc's site"}, "method": {"name": "r²SCAN supercell at one k-point, searched from several starting structures in PBEsol, corrected for its size, and set against HSE06's band edges", "program": "VASP 6.6.1, with our DFT code for the band edges and the permittivity, and pydefect 0.10.1 for the correction", "known_error": "Twenty-nine levels of Ti to Cu, nearly all in tetrahedral semiconductors, were 0.2 eV from measured ones on average, but both in gaps of over 3.5 eV were 0.8 too high; formation energies were 0.5 eV off for Schottky and Frenkel pairs, nearly all in halides, and a like calculation of neutral oxygen vacancies was 0.8 eV off."}, "notes": ["Charges from +1 to −3 were calculated, in a supercell of 80 atoms whose images lie 9.9 Å apart. There, at one mean-value k-point, away from Γ, VASP relaxed 25 defect structures with PBEsol, and then, with r²SCAN, the best at each charge that the defect held. A relaxation stops, often at its first step in the second functional, once it is predicted to gain under 4 meV more in the first or 8 meV in the second, and that gain is counted. One that runs out of steps may have up to 50 meV left. The size correction (after Kumagai and Oba) uses a static permittivity of 19 to 22 by axis.", "Where Ni has a partly filled d or f shell, its levels are less sure, since r²SCAN misplaces such a shell.", "The remaining notes are on the crystal's structure and ground state.", "With spin–orbit coupling a gap in r²SCAN is usually too narrow, so it needn't be nearer the real one than the gap without."], "caution": "Some of these results are doubtful; see the notes after them.", "values": {"host_band_gap_eV": 5.13, "stable_charges": [1, 0, -1, -3], "transition_levels": [{"charges": "+1/0", "above_valence_band_eV": 1.02, "below_conduction_band_eV": 4.11}, {"charges": "0/-1", "above_valence_band_eV": 1.07, "below_conduction_band_eV": 4.06}, {"charges": "-1/-3", "above_valence_band_eV": 4.67, "below_conduction_band_eV": 0.45}], "formation_energy_with_fermi_level_at_valence_band_top_eV": {"+1": 0.17, "0": 1.19, "-1": 2.27, "-2": 7.09, "-3": 11.61}, "formation_energy_with_fermi_level_in_mid_gap_eV": -0.3, "growth_for_these_energies": {"favours_the_defect": "most", "chemical_potentials_from_elements_at_0_K_eV": {"Ni": -1.25, "Sc": -8.1}, "in_equilibrium_with": ["O₂ gas at 1000 K and 1 bar", "solid Bi₄O₃(BO₃)₂ from the Materials Project", "solid Ni₃O₂(BO₃) from the Materials Project", "solid BiNiB₃O₇ (structure by analogy)"]}, "unpaired_electrons": {"+1": 0, "0": 1, "-1": 2, "-3": 0}, "capture_of_a_carrier": {"charge_before": 0, "captures": "electron", "zero_phonon_line_eV": 4.06, "relaxation_energy_eV": 1.05, "mean_phonon_energy_meV": 74, "huang_rhys_factor": 14.3, "classical_barrier_to_nonradiative_capture_eV": 2.15, "emission_peak_if_radiative_eV": 3.01, "emission_width_at_300_K_eV": 0.69}}, "structure": {"cell": {"a": 4.949, "c": 16.133}, "sites": [["Bi", "3a", 0, 0, 0], ["Sc", "3b", 0, 0, 0.5], ["B", "6c", 0, 0, 0.2438], ["O", "18f", 0.0341, 0.2937, 0.2448]], "relaxed_in": "r²SCAN", "starting_structure": "a calculated one, made by putting other elements into a structure from the Materials Project or the Crystallography Open Database and relaxing it with the learned potential PET-OMat"}, "ground_state": {"method": "r²SCAN", "program": "our DFT code", "energy_above_hull_meV_per_atom": 0, "magnetic_order": "none"}, "notes_on_the_results": {"notes": ["Aligned by the mean electrostatic potential, HSE06's valence-band top lies 0.59 eV below r²SCAN's, and its conduction-band bottom 0.35 eV above r²SCAN's, whose gap is 4.18 eV with the supercell's settings. These values leave out spin–orbit coupling, which narrows the ground state's gap by 0.79 eV. Unless it is said below, a deep level stays put while those edges move, so its depth changes by that edge's shift.", "The level (−1/−3) takes more than one electron at once (negative U), and there the charge −2 lies 0.16 eV higher.", "At a charge of −1, with two unpaired electrons and 87% of the atoms' spin on one Ni, it has 6 O at 2.09 Å, where Sc had 6 O at 2.11 Å. At a charge of 0, with one unpaired electron and 73% of the atoms' spin on one Ni, it has 6 O at 1.94 to 2.13 Å, where Sc had 6 O at 2.11 Å. At a charge of +1, it has 6 O at 1.92 Å, where Sc had 6 O at 2.11 Å. At a charge of −3, it has 2 O at 1.87 to 1.90 Å, where Sc had 6 O at 2.11 Å (of which 4 O are now 2.45 to 3.49 Å away), and lies 1.2 Å off the site, and one O atom has moved 0.8 Å off its site.", "At a charge of 0 the defect can capture an electron from the conduction-band bottom, which frees 4.06 eV. The atoms then move, by 2.3 amu^½ Å in mass-weighted distance, and give 1.05 eV to phonons, so the emission peaks at 3.01 eV. Of that relaxation, 0.38 eV is the correction for the cell's size, mostly for the ions' polarisation beyond it. The motion and its forces are only those within the cell. By the forces that set off that motion, the phonons' mean energy is 74 meV, and so the Huang–Rhys factor is 14. That makes the band 0.65 eV wide at half its height in the cold, and 0.69 eV at 300 K. The two states' parabolas cross 2.2 eV up, which is the classical barrier to capture without light. Any error in HSE06's gap passes into these energies. Stiff modes rule the phonons' mean energy, so the Huang–Rhys factor is a lower bound. This isn't the light of a transition within Ni's own d or f shells, which wasn't calculated. The electron is taken from its band's edge, though by this method it first traps itself in this crystal, by 0.74 eV, which would lower the zero-phonon line by as much. In our tests in GaN, this method's emission peaks were 0.15 to 0.9 eV too low.", "O₂ is taken as no richer than at 1000 K and 1 bar, and all else is at 0 K. With the Fermi level less than 2.86 eV below the conduction-band bottom its energy is below zero, so it would form until it had pushed the Fermi level back.", "By this method, the last electron at a charge of −3 is bound hardly more deeply, if at all, than one that traps itself in the perfect crystal, which gains 0.74 eV with its self-interaction avoided. So it may belong or pass to the host, and that charge may not be stable. The charge 0 is stable by only 0.02 eV, which is within this method's error, so it may not be stable at all. Only the nearest neighbours are listed, so longer bonds may be left out. In such a compound of Bi, HSE06's gap may be too wide as well as too narrow, and the levels' depths err with it. The edges' error also passes into the formation energies of charged states, and of those with a shallow or localised carrier.", "The remaining notes are on the crystal's structure and ground state.", "Without spin–orbit coupling, a wide gap in r²SCAN of an oxide of Bi is typically within about 10% of the measured edge of absorption."]}, "run_times": {"this_property": ["Our DFT code, r²SCAN single point (10 atoms, 98 k-points): 6 s on 4 vCPUs (AMD EPYC).", "Our DFT code, HSE06 single point with band energies (10 atoms, 4×4×4 k-mesh, bands at 2 k-points): 20 s on 16 vCPUs (AMD EPYC).", "Our DFT code, r²SCAN single point with band energies (10 atoms, 196 k-points, bands at 4 k-points): 7 s on 4 vCPUs (AMD EPYC).", "Our DFT code, r²SCAN DFPT Γ-point phonons, permittivity and Born charges with their ground state (10 atoms, 98 k-points, further k-points of its own for the field's response): 19 s on 16 vCPUs (AMD EPYC).", "pydefect, finite-size charge corrections, 33 runs: 2 to 6 s each on 4 vCPUs (AMD EPYC), summing to 97 s.", "Its runs, timed or not, include those on the perfect crystal, and any on an element, but not those behind its hull of competing phases."]}}